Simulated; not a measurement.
{"formula": "W3MoS8", "space_group": "P-6m2", "property": "refractive index and optical absorption", "method": {"name": "r²SCAN+rVV10 by independent particles, moved to HSE06's gap, without excitons, local fields, phonons or spin–orbit coupling", "program": "dft", "known_error": "In our tests on 54 crystals with direct gaps over 1.2 eV, it missed the refractive index measured below the gap by 3% on average, while Abbe numbers were about a quarter too high, and absorption near the edge was often only half the measured."}, "notes": ["Local fields would lower the index and the absorption most for light polarised perpendicular to its layers. In our tests on four layered semiconductors, that index less the one within the layers was 0.2 to 0.6 too high, so a large birefringence may be half the real one, and a small one many times too small or of the wrong sign. If p, d or f levels of W form a band edge, spin–orbit coupling mixes them, which can brighten a weak or forbidden transition, though not one that parity forbids, and can shrink the spread between polarisations.", "The onsets share the error of HSE06's gap. In our tests on 150 semiconductors to which it gave 1 to 4 eV, HSE06 missed the measured gap by 0.3 eV on average, and was up to about 1 eV too narrow in ionic ones."], "caution": "Some of these results are doubtful; see the notes after them.", "values": {"refractive_index_at_long_wavelengths": 3.35, "electronic_permittivity": 11.2, "refractive_index_at_589_nm": 4.03, "refractive_index_at_589_nm_by_polarisation": {"across c": 4.45, "along c": 3.03}, "birefringence_at_long_wavelengths": 0.733, "birefringence_at_589_nm": 1.419, "abbe_number": null, "onset_of_direct_absorption_at_1_per_μm_eV": 2.14, "onset_above_band_gap_eV": 0.83, "onset_of_direct_absorption_at_10_per_μm_eV": 2.33, "direct_absorption_at_589_nm_per_μm": 0.32, "efficiency_of_an_ideal_solar_cell_0.5_μm_thick_by_direct_absorption_percent": 11.6}, "structure": {"cell": {"a": 3.171, "c": 24.954}, "sites": [["W", "1a", 0, 0, 0], ["W", "2h", "1/3", "2/3", 0.2503], ["Mo", "1b", 0, 0, 0.5], ["S", "2g", 0, 0, 0.1876], ["S", "2g", 0, 0, 0.3129], ["S", "2h", "1/3", "2/3", 0.0626], ["S", "2h", "1/3", "2/3", 0.4376]], "relaxed_in": "r²SCAN+rVV10", "starting_structure": "a calculated one from the Alexandria database"}, "ground_state": {"method": "r²SCAN+rVV10", "program": "dft", "energy_above_hull_meV_per_atom": 0, "magnetic_order": "none"}, "notes_on_the_results": {"notes": ["Every transition is moved up by 0.32 eV, which makes the least direct gap 1.87 eV, as in HSE06. The band gap in HSE06 is 1.31 eV, and without phonons nothing is absorbed between the two.", "The transition across r²SCAN+rVV10's least direct gap, at K, is weak: its Kane energy 2|p|²/m is 0.07 eV, as a mean over polarisations (0.10 across c and 0.00 along c). The first transition at that point whose mean Kane energy is 1 eV or more lies 0.29 eV higher.", "Some polarisation reaches 1 per μm at 2.14 eV, and at 2.78 eV all of them do, a spread of 0.65 eV. By axis, it is first reached at 2.14 eV across c and 2.78 eV along c.", "Up to 9 eV, the mean ε₂, smoothed, has peaks of 17 at 3.2 eV and 12 at 5.5 eV.", "Light of 589 nm lies above the direct gap, so the index there is the real part of a complex one, which we haven't tested and which can change fast with the wavelength. The mean index rises by 0.3559 from 656 to 486 nm, for an Abbe number of 8.5, which doesn't count, since the crystal absorbs at or near those wavelengths.", "Sunlight (AM1.5G) offers 35.6 mA/cm² above the band gap of 1.31 eV, of which a film 500 nm thick on a mirror, with no reflection at its front, absorbs 12.7 by direct transitions. With only the radiative loss of a perfect absorber with that gap, a film's efficiency would be 11.6%. With so indirect a gap a real film also absorbs with a phonon's help, as silicon does, and could be far more efficient.", "Spin–orbit coupling, which is left out, narrows the least direct gap by 0.22 eV, and may move the onsets by as much. The absorption at 589 nm could then be much stronger.", "The remaining notes are on the crystal's structure and ground state.", "The crystal's relaxation began in space group P3m1 with 12 atoms in the primitive cell, and ended within 0.03 Å of the higher symmetry of space group P-6m2.", "At its size, the gap in r²SCAN+rVV10 is typically 20 to 40% too narrow, by our tests, and can be under half the real one."]}, "run_times": {"this_property": ["HSE06 single point with band energies (12 atoms, 162 k-points, bands at 1 k-point): 53 s on 16 vCPUs (AMD EPYC).", "HSE06 single point (12 atoms, 162 k-points): 70 s on 16 vCPUs (AMD EPYC).", "r²SCAN+rVV10 single point with independent-particle optics, 2 runs (12 atoms, 242 k-points): 37 s (1 k-point for the optics, 39 empty bands) and 8.8 min (64 empty bands) on 4 vCPUs (AMD EPYC).", "Together these used 70 vCPU-minutes."]}}